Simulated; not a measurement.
{"material": "amorphous Hf₂Y₂O₇ on InGaAs₂", "family": "amorphous insulators on silicon, germanium and other cubic channels", "design": {"channel": "InGaAs2", "host": "Hf", "guest": "Y", "share": 0.5, "nitrogen": 0}, "what": "one periodic stack of amorphous Hf₂Y₂O₇ and InGaAs₂(001), with two interfaces", "formula": "Ga24Hf24In24Y24As40O96", "method": "A stack is periodic, with two abrupt interfaces on InGaAs₂(001), and has no native oxide, interlayer, hydrogen or fixed charge. Both of the channel's faces end in Ga and In. The insulator has just enough extra anions to take the electrons of the faces' cut bonds. The channel is an unstrained, ordered cell of eight atoms, and not a random alloy. The insulator was melted and quenched between the faces by the learned potential PET-MAD, with every mass set to 25 u, under restraints that keep the channel whole, its back bonds free of anions, the anions apart and the film unpolarised. Then r²SCAN relaxed it for up to about eight steps at one k-point, with the channel's inner planes held, and lined up the two sides by the potentials at their atoms. The insulator's edges are medians over 6 cells of the glass alone, which PET-MAD quenched and r²SCAN relaxed. They are from PBE0 with 1/ε∞ of exact exchange, in one snapshot of PET-MAD's zero-point and 300 K vibrations. The channel's edges are HSE06's at r²SCAN's lattice, with the valence edge raised as spin–orbit coupling raises r²SCAN's. The code is our DFT code, but for the channel's lattice and spin–orbit shift and the glass's ε∞, which are VASP's.", "check_against_measurements": {"summary": "This method failed its check, against internal photoemission from one group on 12 channels and photoemission from seven groups on silicon. Between channels, a change in the insulator's conduction edge over the channel's valence edge was 0.68 eV off (root mean square), where 0.5 was allowed and predicting no change gives 0.70. A change of insulator was 0.69 eV off for electrons, against 0.64, and 0.87 for holes, against 0.92. Without silica, both were about twice as far off as predicting no change. Against internal photoemission, the conduction edges of insulators other than silica lay 0.5 eV too low on silicon, on average, and 0.5 eV too high on germanium. Barriers for holes were 0.7 eV too high on average, and Al₂O₃'s and HfO₂'s on silicon 0.9 to 2.3 eV too high. Nine of the alloy channels weren't compared, SiGe among them. The channel's gap, which the barrier for electrons subtracts, is unchecked, as are the density, the permittivity and the bonds.", "properties": {}}, "caveats": ["The potential feels no long-range field, and it sets where the ions near the interface end up, and so the interface's dipole. Melting eight pairs again in r²SCAN moved their mean barriers by up to 0.7 eV, and the standard errors leave that out.", "A stack has a gap if r²SCAN gives it over 0.3 eV at its one k-point. The others are averaged in, and the mean is unsound if they are the majority.", "By our own rule, a cell is partly crystallised if its cations' strongest Bragg peak is over half a perfect crystal's. Glassy ones have 0.15 to 0.4 of it, and some lie between.", "The hybrid's gaps of these glasses can miss those of real films by about 2 eV either way. Silica's is 9.9 eV against a measured 8.9 (Afanas'ev and Stesmans, 2000)."], "against_photoemission": "This very pair wasn't compared. In the check's HfO₂ on InGaAs₂, the insulator's conduction edge over the channel's valence edge is within 0.1 eV of one group's measured value, and the barrier for holes is 0.55 eV above what follows from that group's gap of the insulator. This design may miss by another amount.", "this_stack": {"electron_barrier_ev": 2.995, "hole_barrier_ev": 2.669, "r2scan_gap_at_one_k_point_ev": 1.402}, "mean_of_all_stacks": {"electron_barrier_ev": 2.88, "hole_barrier_ev": 2.784, "percent_with_a_gap": 100.0}, "partly_crystallised": false, "strongest_bragg_peak_of_the_cations": 0.189, "mean_atom_of_the_channel_faces": {"bonds_to_insulator_anions": 2.062, "bonds_to_insulator_cations": 0.0, "bonds_along_the_face": 0.0, "share_with_under_four_bonds": 0.0}, "largest_force_left_ev_angstrom": 0.74, "quench_ps": 13.8, "structure_from_learned_potential": {"lattice_angstrom": [[11.782, 0.0, 0.0], [0.0, 11.782, 0.0], [0.0, 0.0, 31.565]], "sites_fractional": [["Ga", 0.9834, 0.9758, 0.4686], ["In", 0.2841, 0.2737, 0.4676], ["Ga", 0.0025, 0.502, 0.4644], ["In", 0.2259, 0.7327, 0.4613], ["Ga", 0.4355, 0.9665, 0.465], ["In", 0.7969, 0.2913, 0.4697], ["Ga", 0.5029, 0.4815, 0.4706], ["In", 0.7538, 0.7526, 0.4715], ["As", 0.1205, 0.3708, 0.4221], ["As", 0.3788, 0.1257, 0.4163], ["As", 0.1015, 0.868, 0.4168], ["As", 0.3868, 0.6144, 0.4246], ["As", 0.6261, 0.3718, 0.4222], ["As", 0.89, 0.1277, 0.425], ["As", 0.5995, 0.8686, 0.4276], ["As", 0.8799, 0.6262, 0.4205], ["Ga", 0.0034, 0.2467, 0.3745], ["In", 0.243, 0.9957, 0.3727], ["Ga", 0.9913, 0.7453, 0.3715], ["In", 0.2495, 0.498, 0.3738], ["Ga", 0.5021, 0.2496, 0.3731], ["In", 0.7449, 0.9998, 0.3781], ["Ga", 0.4981, 0.7458, 0.3753], ["In", 0.7494, 0.5004, 0.3731], ["As", 0.1151, 0.125, 0.3266], ["As", 0.385, 0.375, 0.3266], ["As", 0.1151, 0.625, 0.3266], ["As", 0.385, 0.875, 0.3266], ["As", 0.6151, 0.125, 0.3266], ["As", 0.885, 0.375, 0.3266], ["As", 0.6151, 0.625, 0.3266], ["As", 0.885, 0.875, 0.3266], ["Ga", 0.0, 0.0, 0.2799], ["In", 0.25, 0.25, 0.2799], ["Ga", 0.0, 0.5, 0.2799], ["In", 0.25, 0.75, 0.2799], ["Ga", 0.5, 0.0, 0.2799], ["In", 0.75, 0.25, 0.2799], ["Ga", 0.5, 0.5, 0.2799], ["In", 0.75, 0.75, 0.2799], ["As", 0.1151, 0.375, 0.2333], ["As", 0.385, 0.125, 0.2333], ["As", 0.1151, 0.875, 0.2333], ["As", 0.385, 0.625, 0.2333], ["As", 0.6151, 0.375, 0.2333], ["As", 0.885, 0.125, 0.2333], ["As", 0.6151, 0.875, 0.2333], ["As", 0.885, 0.625, 0.2333], ["Ga", 0.0, 0.25, 0.1866], ["In", 0.25, 0.0, 0.1866], ["Ga", 0.0, 0.75, 0.1866], ["In", 0.25, 0.5, 0.1866], ["Ga", 0.5, 0.25, 0.1866], ["In", 0.75, 0.0, 0.1866], ["Ga", 0.5, 0.75, 0.1866], ["In", 0.75, 0.5, 0.1866], ["As", 0.1151, 0.125, 0.14], ["As", 0.385, 0.375, 0.14], ["As", 0.1151, 0.625, 0.14], ["As", 0.385, 0.875, 0.14], ["As", 0.6151, 0.125, 0.14], ["As", 0.885, 0.375, 0.14], ["As", 0.6151, 0.625, 0.14], ["As", 0.885, 0.875, 0.14], ["Ga", 0.9918, 0.0054, 0.0952], ["In", 0.2381, 0.2664, 0.0935], ["Ga", 0.9912, 0.5032, 0.0929], ["In", 0.2514, 0.7481, 0.0951], ["Ga", 0.5047, 0.001, 0.0963], ["In", 0.7441, 0.255, 0.0887], ["Ga", 0.5066, 0.4959, 0.0894], ["In", 0.7519, 0.7467, 0.0923], ["As", 0.1094, 0.388, 0.0417], ["As", 0.3776, 0.1249, 0.0571], ["As", 0.1031, 0.8729, 0.0539], ["As", 0.3929, 0.6386, 0.0441], ["As", 0.6176, 0.3756, 0.0334], ["As", 0.8839, 0.1221, 0.0422], ["As", 0.625, 0.8913, 0.0484], ["As", 0.8957, 0.6353, 0.0464], ["Ga", 0.0311, 0.22, 0.9998], ["In", 0.2458, 0.9946, 0.0139], ["Ga", 0.0122, 0.8082, 0.9891], ["In", 0.2127, 0.5687, 0.0052], ["Ga", 0.4707, 0.2204, 0.0017], ["In", 0.7702, 0.9796, 0.9903], ["Ga", 0.487, 0.7958, 0.0041], ["In", 0.7952, 0.5071, 0.9923], ["Hf", 0.3143, 0.4069, 0.9191], ["O", 0.4952, 0.1152, 0.7129], ["O", 0.3845, 0.8473, 0.7347], ["O", 0.782, 0.0977, 0.7468], ["O", 0.4332, 0.0595, 0.5116], ["Y", 0.9077, 0.3332, 0.9061], ["O", 0.9827, 0.2259, 0.5546], ["O", 0.0501, 0.2023, 0.683], ["O", 0.1723, 0.6963, 0.7552], ["O", 0.3036, 0.8894, 0.481], ["O", 0.896, 0.3409, 0.7401], ["Hf", 0.4608, 0.7468, 0.6926], ["Hf", 0.9458, 0.8645, 0.6676], ["O", 0.7913, 0.8763, 0.7151], ["O", 0.5825, 0.5137, 0.8331], ["O", 0.765, 0.7118, 0.5359], ["O", 0.173, 0.152, 0.8507], ["O", 0.1018, 0.6865, 0.9694], ["Y", 0.5206, 0.1774, 0.646], ["O", 0.8723, 0.8771, 0.4852], ["Y", 0.9552, 0.6971, 0.8314], ["O", 0.9744, 0.2881, 0.8428], ["O", 0.1557, 0.1297, 0.9881], ["O", 0.9719, 0.5766, 0.7682], ["O", 0.7436, 0.5962, 0.9378], ["O", 0.1212, 0.5869, 0.4917], ["O", 0.7804, 0.6318, 0.8064], ["Y", 0.0526, 0.5565, 0.9208], ["O", 0.0127, 0.9005, 0.6082], ["O", 0.2245, 0.2104, 0.5245], ["Hf", 0.0918, 0.0003, 0.823], ["Y", 0.9169, 0.833, 0.5518], ["O", 0.1839, 0.9301, 0.8719], ["O", 0.3688, 0.0806, 0.6341], ["Y", 0.8466, 0.3611, 0.5689], ["O", 0.8164, 0.9946, 0.5739], ["O", 0.6867, 0.0858, 0.6608], ["O", 0.3593, 0.7881, 0.9053], ["O", 0.3139, 0.3175, 0.8618], ["O", 0.937, 0.4485, 0.9586], ["O", 0.3154, 0.0803, 0.9197], ["Hf", 0.1947, 0.8005, 0.9107], ["O", 0.9804, 0.2027, 0.9445], ["O", 0.6083, 0.7586, 0.7333], ["O", 0.4644, 0.7567, 0.8184], ["Y", 0.5615, 0.1701, 0.5375], ["Hf", 0.6924, 0.9534, 0.6164], ["O", 0.9057, 0.0293, 0.6562], ["Hf", 0.8832, 0.9575, 0.7637], ["O", 0.9764, 0.0934, 0.788], ["O", 0.4727, 0.015, 0.8619], ["O", 0.9031, 0.6889, 0.6929], ["Hf", 0.5776, 0.1183, 0.8204], ["O", 0.1306, 0.3933, 0.8989], ["Hf", 0.7334, 0.7175, 0.6906], ["O", 0.393, 0.1352, 0.7996], ["O", 0.5728, 0.263, 0.7874], ["Hf", 0.4264, 0.4259, 0.5594], ["O", 0.4509, 0.5068, 0.6143], ["O", 0.5735, 0.7986, 0.9536], ["Y", 0.6255, 0.9878, 0.7193], ["O", 0.104, 0.6927, 0.8762], ["Hf", 0.7313, 0.7603, 0.9273], ["O", 0.0322, 0.4375, 0.576], ["Y", 0.1158, 0.0738, 0.9224], ["O", 0.0629, 0.718, 0.5615], ["O", 0.5651, 0.0554, 0.5912], ["Y", 0.4575, 0.6507, 0.8737], ["O", 0.3566, 0.8006, 0.6461], ["O", 0.9723, 0.0307, 0.8768], ["O", 0.5988, 0.6646, 0.6542], ["O", 0.4287, 0.3533, 0.4958], ["O", 0.7277, 0.3798, 0.9001], ["Hf", 0.8236, 0.4975, 0.7628], ["O", 0.3896, 0.3146, 0.9627], ["Y", 0.8569, 0.1834, 0.6857], ["Hf", 0.2085, 0.1436, 0.6587], ["O", 0.5548, 0.8994, 0.6637], ["O", 0.7243, 0.5444, 0.7134], ["O", 0.738, 0.1161, 0.8446], ["Y", 0.2351, 0.0202, 0.5297], ["Y", 0.2908, 0.4894, 0.6521], ["O", 0.7103, 0.4853, 0.604], ["Hf", 0.8221, 0.967, 0.8696], ["O", 0.9916, 0.8697, 0.8084], ["O", 0.5001, 0.3336, 0.6875], ["Y", 0.198, 0.8763, 0.7227], ["O", 0.6481, 0.697, 0.8739], ["Hf", 0.1395, 0.2883, 0.572], ["O", 0.1299, 0.1247, 0.5995], ["Hf", 0.4285, 0.2485, 0.7403], ["Y", 0.6319, 0.6525, 0.5776], ["Y", 0.8402, 0.2303, 0.798], ["O", 0.7759, 0.9009, 0.8115], ["O", 0.2538, 0.55, 0.9404], ["O", 0.8591, 0.8239, 0.9745], ["O", 0.2266, 0.3154, 0.6278], ["Y", 0.3935, 0.9187, 0.7991], ["O", 0.2976, 0.9037, 0.5751], ["O", 0.3777, 0.9001, 0.9856], ["Hf", 0.3486, 0.1448, 0.8631], ["O", 0.0506, 0.9825, 0.5215], ["Hf", 0.1288, 0.5632, 0.5575], ["O", 0.8561, 0.2287, 0.6195], ["O", 0.1621, 0.4015, 0.7881], ["O", 0.1073, 0.9036, 0.9527], ["O", 0.912, 0.5387, 0.8729], ["Hf", 0.469, 0.3942, 0.8294], ["O", 0.7228, 0.2607, 0.5279], ["O", 0.78, 0.4085, 0.8135], ["O", 0.8978, 0.4211, 0.4968], ["O", 0.3503, 0.533, 0.8363], ["O", 0.5501, 0.1398, 0.9603], ["O", 0.2161, 0.9647, 0.7836], ["O", 0.5263, 0.5404, 0.5263], ["Hf", 0.435, 0.9252, 0.6114], ["O", 0.5096, 0.2364, 0.8675], ["O", 0.5743, 0.8372, 0.5857], ["O", 0.2686, 0.2373, 0.7142], ["Y", 0.4726, 0.9664, 0.9303], ["O", 0.4953, 0.2862, 0.5831], ["O", 0.7231, 0.9577, 0.9233], ["O", 0.2147, 0.6101, 0.6096], ["O", 0.1003, 0.7615, 0.674], ["Hf", 0.0577, 0.636, 0.7161], ["Hf", 0.9516, 0.0913, 0.5953], ["O", 0.8534, 0.7981, 0.883], ["O", 0.0078, 0.9091, 0.7253], ["O", 0.3841, 0.5954, 0.7049], ["Hf", 0.7369, 0.5295, 0.8632], ["Y", 0.6434, 0.7681, 0.803], ["O", 0.4018, 0.401, 0.7714], ["Y", 0.2915, 0.5519, 0.7712], ["O", 0.1829, 0.9836, 0.6695], ["O", 0.7888, 0.81, 0.635], ["Y", 0.6007, 0.4778, 0.6601], ["Y", 0.5752, 0.3069, 0.9259], ["O", 0.143, 0.4952, 0.7004], ["O", 0.4698, 0.4536, 0.9018], ["Y", 0.178, 0.8006, 0.6126], ["Hf", 0.1374, 0.321, 0.8414], ["O", 0.5707, 0.9725, 0.7865], ["Y", 0.0972, 0.3298, 0.7271], ["O", 0.2562, 0.4348, 0.553]]}, "structure_after_r2scan": {"lattice_angstrom": [[11.782, 0.0, 0.0], [0.0, 11.782, 0.0], [0.0, 0.0, 31.565]], "sites_fractional": [["Ga", 0.9843, 0.9725, 0.4726], ["In", 0.2763, 0.2675, 0.4638], ["Ga", 0.0068, 0.5025, 0.4635], ["In", 0.2294, 0.7351, 0.4617], ["Ga", 0.4397, 0.9643, 0.4645], ["In", 0.803, 0.2931, 0.4671], ["Ga", 0.5, 0.4823, 0.4655], ["In", 0.757, 0.7497, 0.4711], ["As", 0.1172, 0.3687, 0.42], ["As", 0.3812, 0.122, 0.4158], ["As", 0.1006, 0.8681, 0.4182], ["As", 0.3885, 0.6209, 0.4225], ["As", 0.6267, 0.3681, 0.4209], ["As", 0.8931, 0.1236, 0.4252], ["As", 0.6036, 0.8666, 0.427], ["As", 0.8832, 0.626, 0.4199], ["Ga", 0.0009, 0.2447, 0.3736], ["In", 0.2419, 0.9944, 0.3733], ["Ga", 0.9927, 0.746, 0.3716], ["In", 0.2501, 0.4987, 0.374], ["Ga", 0.502, 0.2488, 0.3729], ["In", 0.7461, 0.9996, 0.3783], ["Ga", 0.4999, 0.7483, 0.3742], ["In", 0.7498, 0.5003, 0.3731], ["As", 0.1151, 0.125, 0.3266], ["As", 0.385, 0.375, 0.3266], ["As", 0.1151, 0.625, 0.3266], ["As", 0.385, 0.875, 0.3266], ["As", 0.6151, 0.125, 0.3266], ["As", 0.885, 0.375, 0.3266], ["As", 0.6151, 0.625, 0.3266], ["As", 0.885, 0.875, 0.3266], ["Ga", 0.0, 0.0, 0.2799], ["In", 0.25, 0.25, 0.2799], ["Ga", 0.0, 0.5, 0.2799], ["In", 0.25, 0.75, 0.2799], ["Ga", 0.5, 0.0, 0.2799], ["In", 0.75, 0.25, 0.2799], ["Ga", 0.5, 0.5, 0.2799], ["In", 0.75, 0.75, 0.2799], ["As", 0.1151, 0.375, 0.2333], ["As", 0.385, 0.125, 0.2333], ["As", 0.1151, 0.875, 0.2333], ["As", 0.385, 0.625, 0.2333], ["As", 0.6151, 0.375, 0.2333], ["As", 0.885, 0.125, 0.2333], ["As", 0.6151, 0.875, 0.2333], ["As", 0.885, 0.625, 0.2333], ["Ga", 0.0, 0.25, 0.1866], ["In", 0.25, 0.0, 0.1866], ["Ga", 0.0, 0.75, 0.1866], ["In", 0.25, 0.5, 0.1866], ["Ga", 0.5, 0.25, 0.1866], ["In", 0.75, 0.0, 0.1866], ["Ga", 0.5, 0.75, 0.1866], ["In", 0.75, 0.5, 0.1866], ["As", 0.1151, 0.125, 0.14], ["As", 0.385, 0.375, 0.14], ["As", 0.1151, 0.625, 0.14], ["As", 0.385, 0.875, 0.14], ["As", 0.6151, 0.125, 0.14], ["As", 0.885, 0.375, 0.14], ["As", 0.6151, 0.625, 0.14], ["As", 0.885, 0.875, 0.14], ["Ga", 0.9974, 0.0005, 0.0948], ["In", 0.2443, 0.2592, 0.0922], ["Ga", 0.9964, 0.5001, 0.0938], ["In", 0.2554, 0.7453, 0.0939], ["Ga", 0.5075, 0.997, 0.0946], ["In", 0.748, 0.251, 0.0906], ["Ga", 0.5079, 0.4962, 0.0892], ["In", 0.7538, 0.7446, 0.0909], ["As", 0.1063, 0.3786, 0.0433], ["As", 0.3862, 0.1209, 0.0537], ["As", 0.1134, 0.874, 0.0519], ["As", 0.3921, 0.6371, 0.0401], ["As", 0.6266, 0.3753, 0.0371], ["As", 0.8828, 0.1142, 0.0439], ["As", 0.6215, 0.8819, 0.0438], ["As", 0.9078, 0.6366, 0.0477], ["Ga", 0.0241, 0.2108, 0.9993], ["In", 0.2533, 0.9953, 0.0078], ["Ga", 0.02, 0.8005, 0.9884], ["In", 0.2094, 0.555, 0.0056], ["Ga", 0.4948, 0.2246, 0.0035], ["In", 0.7803, 0.9696, 0.9905], ["Ga", 0.4794, 0.7927, 0.9954], ["In", 0.8043, 0.4963, 0.9986], ["Hf", 0.2929, 0.3498, 0.923], ["O", 0.4789, 0.0849, 0.7031], ["O", 0.3901, 0.8192, 0.7358], ["O", 0.7992, 0.0785, 0.7406], ["O", 0.4529, 0.0501, 0.5123], ["Y", 0.9033, 0.3181, 0.9053], ["O", 0.9943, 0.2201, 0.5491], ["O", 0.0557, 0.1729, 0.6794], ["O", 0.1771, 0.6788, 0.7488], ["O", 0.3052, 0.8932, 0.4803], ["O", 0.8999, 0.325, 0.7335], ["Hf", 0.4693, 0.7286, 0.6909], ["Hf", 0.9531, 0.85, 0.6642], ["O", 0.7942, 0.8648, 0.7101], ["O", 0.5704, 0.4808, 0.8385], ["O", 0.7615, 0.6968, 0.5339], ["O", 0.1627, 0.1347, 0.8437], ["O", 0.1065, 0.6776, 0.9662], ["Y", 0.5183, 0.1652, 0.6396], ["O", 0.8803, 0.8665, 0.4887], ["Y", 0.9492, 0.6805, 0.8297], ["O", 0.9546, 0.2696, 0.8397], ["O", 0.1549, 0.1321, 0.9861], ["O", 0.9731, 0.5643, 0.763], ["O", 0.7404, 0.6047, 0.9544], ["O", 0.1306, 0.5819, 0.4907], ["O", 0.7773, 0.6126, 0.8007], ["Y", 0.0496, 0.5375, 0.92], ["O", 0.0196, 0.8931, 0.6059], ["O", 0.2369, 0.2088, 0.5238], ["Hf", 0.0947, 0.9745, 0.8219], ["Y", 0.9056, 0.8114, 0.5559], ["O", 0.205, 0.9245, 0.8717], ["O", 0.3689, 0.0736, 0.6228], ["Y", 0.8544, 0.3536, 0.5672], ["O", 0.8156, 0.9895, 0.5687], ["O", 0.6883, 0.0981, 0.6626], ["O", 0.3352, 0.7208, 0.9117], ["O", 0.2936, 0.3043, 0.8558], ["O", 0.9324, 0.4346, 0.9585], ["O", 0.3015, 0.1356, 0.9176], ["Hf", 0.1883, 0.7865, 0.9097], ["O", 0.9666, 0.1823, 0.9449], ["O", 0.6153, 0.7362, 0.7311], ["O", 0.4778, 0.7526, 0.8248], ["Y", 0.6017, 0.1302, 0.5374], ["Hf", 0.725, 0.9616, 0.624], ["O", 0.8865, 0.0089, 0.648], ["Hf", 0.891, 0.9394, 0.7599], ["O", 0.975, 0.0689, 0.7901], ["O", 0.4631, 0.007, 0.8635], ["O", 0.9072, 0.6799, 0.6878], ["Hf", 0.5758, 0.1032, 0.8182], ["O", 0.1066, 0.3621, 0.895], ["Hf", 0.7361, 0.7083, 0.6851], ["O", 0.3993, 0.1208, 0.7942], ["O", 0.6038, 0.1998, 0.7696], ["Hf", 0.4358, 0.3994, 0.5526], ["O", 0.4637, 0.4812, 0.6078], ["O", 0.5676, 0.7934, 0.9456], ["Y", 0.6294, 0.9914, 0.7192], ["O", 0.0916, 0.6824, 0.8762], ["Hf", 0.7294, 0.7447, 0.926], ["O", 0.0389, 0.4307, 0.5752], ["Y", 0.1123, 0.069, 0.9209], ["O", 0.0578, 0.7043, 0.5622], ["O", 0.585, 0.0254, 0.5927], ["Y", 0.4583, 0.6306, 0.8742], ["O", 0.3677, 0.7927, 0.6466], ["O", 0.9776, 0.0008, 0.8763], ["O", 0.6026, 0.6479, 0.65], ["O", 0.4057, 0.3692, 0.4872], ["O", 0.7254, 0.3737, 0.8981], ["Hf", 0.8288, 0.4799, 0.7554], ["O", 0.4079, 0.3123, 0.9669], ["Y", 0.8674, 0.1723, 0.6807], ["Hf", 0.2203, 0.1206, 0.6538], ["O", 0.5856, 0.8812, 0.6601], ["O", 0.7333, 0.5316, 0.707], ["O", 0.7359, 0.0991, 0.8428], ["Y", 0.2471, 0.0208, 0.5331], ["Y", 0.2994, 0.4757, 0.6432], ["O", 0.7185, 0.462, 0.6023], ["Hf", 0.8225, 0.9531, 0.8672], ["O", 0.0018, 0.843, 0.8022], ["O", 0.5062, 0.3129, 0.6836], ["Y", 0.2056, 0.8588, 0.7201], ["O", 0.6573, 0.6607, 0.8748], ["Hf", 0.146, 0.2822, 0.5709], ["O", 0.1387, 0.1128, 0.5951], ["Hf", 0.4369, 0.2217, 0.7357], ["Y", 0.6241, 0.6291, 0.5731], ["Y", 0.8308, 0.2099, 0.7917], ["O", 0.7839, 0.8845, 0.8085], ["O", 0.2239, 0.4853, 0.9462], ["O", 0.8705, 0.8246, 0.971], ["O", 0.2228, 0.3024, 0.6292], ["Y", 0.3957, 0.8994, 0.7989], ["O", 0.3061, 0.8892, 0.5726], ["O", 0.3892, 0.9132, 0.9752], ["Hf", 0.337, 0.1324, 0.8569], ["O", 0.052, 0.9929, 0.5248], ["Hf", 0.1347, 0.5565, 0.5563], ["O", 0.8704, 0.2135, 0.6137], ["O", 0.1564, 0.3762, 0.7822], ["O", 0.1175, 0.9006, 0.953], ["O", 0.9061, 0.5211, 0.8708], ["Hf", 0.4325, 0.3925, 0.8288], ["O", 0.7382, 0.2504, 0.5252], ["O", 0.7695, 0.3901, 0.804], ["O", 0.9017, 0.4216, 0.4952], ["O", 0.3463, 0.5368, 0.8246], ["O", 0.5699, 0.149, 0.9579], ["O", 0.2203, 0.9465, 0.7817], ["O", 0.5343, 0.5204, 0.5223], ["Hf", 0.452, 0.8989, 0.6061], ["O", 0.5016, 0.2313, 0.8597], ["O", 0.5389, 0.7897, 0.5743], ["O", 0.2753, 0.2131, 0.7097], ["Y", 0.5184, 0.9815, 0.9299], ["O", 0.5094, 0.2578, 0.5726], ["O", 0.719, 0.9497, 0.9211], ["O", 0.2255, 0.6081, 0.6062], ["O", 0.1046, 0.7482, 0.6711], ["Hf", 0.0612, 0.6192, 0.711], ["Hf", 0.9632, 0.0784, 0.5851], ["O", 0.8478, 0.7846, 0.88], ["O", 0.0159, 0.9082, 0.7194], ["O", 0.3945, 0.5752, 0.6986], ["Hf", 0.7351, 0.504, 0.8532], ["Y", 0.6475, 0.7563, 0.8001], ["O", 0.4062, 0.3744, 0.7673], ["Y", 0.2901, 0.5286, 0.7587], ["O", 0.1966, 0.96, 0.6644], ["O", 0.8002, 0.7985, 0.628], ["Y", 0.6076, 0.4603, 0.6571], ["Y", 0.5647, 0.3097, 0.9184], ["O", 0.1572, 0.4823, 0.6972], ["O", 0.4262, 0.4337, 0.8988], ["Y", 0.1868, 0.7955, 0.6111], ["Hf", 0.1179, 0.2999, 0.8357], ["O", 0.5734, 0.9528, 0.7862], ["Y", 0.1109, 0.3079, 0.7188], ["O", 0.2647, 0.4242, 0.5576]]}, "definitions": "The barrier for holes is the channel's valence edge less the insulator's, and that for electrons is the insulator's conduction edge less the channel's. By our own rule, the glass's valence edge passes over one filled level for every 20 anions, which in oxides usually puts it 0.2 to 0.7 eV under the highest, and with nitrogen can put it further. Its conduction edge passes over up to as many empty levels that are spread over fewer than ten atoms.", "run_times": ["r²SCAN and HSE06 on the channel's crystal in our DFT code (8 atoms): 279 s on 16 vCPUs (AMD EPYC).", "melt, quench and vibrations of the glass with PET-MAD, 6 runs (99 atoms): 831 to 927 s each on 4 vCPUs (Intel Xeon).", "r²SCAN relaxation of the glass in our DFT code, 6 runs (99 atoms): 112 to 301 s each on 16 vCPUs (AMD EPYC, Intel Xeon).", "levels of the glass in our DFT code, once with HSE06 and twice with dielectric-dependent PBE0, 6 runs (99 atoms): 342 to 863 s each on 16 vCPUs (AMD EPYC, Intel Xeon).", "melt and quench of the insulator on the channel with PET-MAD, 10 runs (232 atoms): 540 to 1,072 s each on 16 vCPUs (AMD EPYC, Intel Xeon).", "r²SCAN relaxation of the stack in our DFT code, 10 runs (232 atoms): 358 to 1,232 s each on 16 vCPUs (AMD EPYC, Intel Xeon)."]}